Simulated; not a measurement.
{"formula": "La2Cu4AuGa3", "space_group": "P-4m2", "property": "orbital make-up of the electronic states", "method": {"name": "r²SCAN, with Löwdin's projections of the states", "program": "our DFT code", "known_error": "In our tests on 61 crystals, our DFT code and VASP agreed within 0.05 eV on a centre and 1 point on a share nine times in ten, but another choice of orbitals often changes a share by 10 to 60% of itself, and typically moves a centre by 0.1 eV, or by 0.3 for an early metal's d and 0.7 for a metal's p."}, "notes": ["Our DFT code projects the states on free atoms' orbitals, made orthogonal by Löwdin's method, and our own script averages over energy, so counts and shares are approximate.", "A shell's centre is the mean energy of the middle 80% of its filled states, over all its element's atoms, and its marks are the means around their 10% and 90% points. Its count includes its share of the bonds, so a formally empty shell has one too.", "Energies are from the Fermi level, and states are counted down to −12 eV, or −17 for La 5d, Ga 4s and Ga 4p. A shell may have gaps between its marks, so its centre is a mean and needn't be a level. Weight in a distant band can pull a mark far out, and the centre too.", "Densities of states are of both spins, and are converged to about 5%, except beside narrow peaks and in dips. Those at the Fermi level are averaged over about 0.1 eV, so beside a steep edge they take in its tail.", "The rest of the states lies in shells that aren't named, such as most elements' outer s, or in no orbital, as between the atoms. Most metals' empty p shells aren't projected on, so their neighbours' counts and shares take in part of that weight.", "The d shell of La is wide enough to take in part of the neighbours' states, so its weight in the filled states and at the Fermi level can be too high.", "The f shell of La is empty in the free atom, so its count is mixed in from other states, and its weight in the filled states and at the Fermi level depends much on the projection.", "These states are calculated without spin–orbit coupling, which would split Au 5d."], "values": {"filled_shells": {"La 5d": {"electrons_per_atom": 2.2, "centre_eV": -2.46, "lower_mark_eV": -6.7, "upper_mark_eV": -0.2}, "La 4f": {"electrons_per_atom": 0.2, "centre_eV": -1.8, "lower_mark_eV": -4.9, "upper_mark_eV": -0.2}, "Cu 3d": {"electrons_per_atom": 9.7, "centre_eV": -3.12, "lower_mark_eV": -4.0, "upper_mark_eV": -2.4}, "Au 5d": {"electrons_per_atom": 9.6, "centre_eV": -5.03, "lower_mark_eV": -5.7, "upper_mark_eV": -2.7}, "Ga 4s": {"electrons_per_atom": 1.3, "centre_eV": -6.36, "lower_mark_eV": -8.2, "upper_mark_eV": -1.8}, "Ga 4p": {"electrons_per_atom": 2.5, "centre_eV": -2.34, "lower_mark_eV": -5.4, "upper_mark_eV": -0.3}}, "states_at_the_fermi_level_per_eV_per_atom": 0.57, "mean_states_per_eV_per_atom_in_ranges_from_the_fermi_level": {"−1.5 to 0 eV": 0.51, "−0.3 to 0 eV": 0.62, "0 to 0.3 eV": 0.6, "0 to 1.5 eV": 0.45}, "shares_at_the_fermi_level_percent": {"Ga 4p": 38, "La 5d": 35, "Cu 3d": 10, "La 4f": 3, "Ga 4s": 2, "Au 5d": 2, "the rest": 10}, "states_at_the_fermi_level_per_eV_per_atom_of_its_element": {"La 5d": 0.99, "La 4f": 0.086, "Cu 3d": 0.14, "Au 5d": 0.12, "Ga 4s": 0.044, "Ga 4p": 0.71}}, "structure": {"cell": {"a": 4.346, "c": 9.871}, "sites": [["La", "2g", 0, 0.5, 0.2469], ["Cu", "1a", 0, 0, 0], ["Cu", "1b", 0.5, 0.5, 0], ["Cu", "2g", 0, 0.5, 0.6357], ["Au", "1c", 0.5, 0.5, 0.5], ["Ga", "1d", 0, 0, 0.5], ["Ga", "2g", 0, 0.5, 0.8808]], "relaxed_in": "r²SCAN", "starting_structure": "a calculated one from the Alexandria database"}, "ground_state": {"method": "r²SCAN", "program": "our DFT code", "energy_above_hull_meV_per_atom": 65, "magnetic_order": "none"}, "notes_on_the_results": {"notes": ["Within 1.5 eV of the Fermi level the density of states, per eV and atom and averaged over about 0.1 eV, is highest (0.66) at −0.25 eV. Within 1.5 eV of the Fermi level it is lowest (0.30) at the lower end of that range."]}, "run_times": {"this_property": ["Our DFT code, r²SCAN single point with density of states (10 atoms, 256 k-points, 1,575-point k-mesh for the density of states): 32 s on 16 vCPUs (AMD EPYC)."]}}